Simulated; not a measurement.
{"formula": "Ba2PtZrO6", "space_group": "Fm-3m", "property": "Seebeck coefficient against doping and temperature", "of": {"carriers": "electrons"}, "method": {"name": "Boltzmann equation at a constant relaxation time, on HSE06's bands with spin–orbit coupling, as our own script fitted them to its levels and r²SCAN's", "program": "The DFT code and BoltzTraP2 26.3.1", "known_error": "In our only tests with gaps over 1 eV in r²SCAN, on three oxides and TiCoSb, whose gaps reach 2.2 eV, it fell short of all 14 measured coefficients, typically by a third."}, "notes": ["BoltzTraP2 interpolated the bands from 194 k-points that symmetry leaves distinct, and misses further points near the edges by about 1 meV.", "Each mass is that of one parabolic band with as many electrons and the same conductivity or Seebeck coefficient.", "While one sign of carrier conducts, the coefficient depends on how the relaxation time changes with energy, and not on its length. The second set of values has scattering in proportion to the density of states, which in doped crystals missed measurements by more, nearly always falling short, and sometimes had the wrong sign.", "The highest power factor is sought among the dopings of 10¹⁷ to 10²¹ per cm³ that give the coefficient the carriers' own sign, and leave the Fermi level within 0.5 eV of the gap.", "Doping only moves the Fermi level in the static crystal's bands, which is crude at 10²¹ per cm³. Phonon drag and polarons are left out, and whether the crystal can be so doped or so heated isn't calculated.", "The remaining notes are on the crystal's structure and ground state.", "In our tests on compounds of Rh, Ir, Pd, Pt or Au with oxygen or a halogen, the gap in r²SCAN was typically 30 to 50% narrower than HSE06's, which may itself be too wide.", "With spin–orbit coupling a gap in r²SCAN is usually too narrow, so it needn't be nearer the real one than the gap without."], "values": {"net_doping_per_cm3": [1e+18, 1e+19, 1e+20, 1e+21], "seebeck_coefficient_microvolt_per_K": {"300 K": [-628, -429, -233, -56], "600 K": [-689, -491, -293, -102], "900 K": [-725, -526, -328, -135]}, "seebeck_coefficient_with_scattering_by_density_of_states_microvolt_per_K": {"300 K": [-600, -403, -214, -49], "600 K": [-673, -475, -278, -88], "900 K": [-707, -508, -310, -113]}, "conductivity_over_relaxation_time_1e18_per_ohm_m_s": {"300 K": [0.061, 0.61, 6.1, 55], "600 K": [0.057, 0.57, 5.7, 52], "900 K": [0.053, 0.53, 5.3, 49]}, "fermi_level_above_the_conduction_band_bottom_eV": {"300 K": [-0.13, -0.07, 0.0, 0.13], "600 K": [-0.3, -0.18, -0.06, 0.12], "900 K": [-0.49, -0.31, -0.13, 0.1]}, "conductivity_mass_in_electron_masses": {"300 K": [0.46, 0.46, 0.46, 0.51], "600 K": [0.49, 0.49, 0.5, 0.54], "900 K": [0.53, 0.53, 0.53, 0.58]}, "seebeck_mass_in_electron_masses": {"300 K": [2.8, 2.8, 2.7, 1.9], "600 K": [2.3, 2.3, 2.2, 1.8], "900 K": [2.0, 2.0, 2.0, 1.7]}, "highest_power_factor_over_relaxation_time_1e10_W_per_m_K2_s": {"300 K": 37, "600 K": 67, "900 K": 94}, "doping_at_that_power_factor_per_cm3": {"300 K": 2e+20, "600 K": 4e+20, "900 K": 6e+20}, "seebeck_coefficient_at_that_power_factor_microvolt_per_K": {"300 K": -169, "600 K": -175, "900 K": -175}, "gap_of_these_bands_eV": 3.2}, "structure": {"cell": {"a": 8.211}, "sites": [["Ba", "8c", 0.25, 0.25, 0.25], ["Pt", "4a", 0, 0, 0], ["Zr", "4b", 0.5, 0.5, 0.5], ["O", "24e", 0.2464, 0, 0]], "relaxed_in": "r²SCAN", "starting_structure": "a calculated one from the Alexandria database"}, "ground_state": {"method": "r²SCAN", "program": "dft", "energy_above_hull_meV_per_atom": 0, "magnetic_order": "none"}, "notes_on_the_results": {"notes": ["The bands are r²SCAN's, corrected by a fit to HSE06's own levels at 51 k-points. Near the edges the fit misses a point that is left out of it by about 1 meV, on average.", "The bands have a gap of 3.20 eV, against a gap of 1.89 eV in r²SCAN with spin–orbit coupling.", "Within 0.3 eV of their bottom, the conduction bands have minima at Γ (one valley, shared by 2 bands)."]}, "run_times": {"this_property": ["r²SCAN+SOC single point with band energies, 4 runs (10 atoms, 4×4×4 k-mesh): from 8 s (bands at 4 k-points) to 12 s (bands at 20 k-points) on 4 vCPUs (AMD EPYC), summing to 37 s.", "r²SCAN+SOC single point with band energies, 2 runs (10 atoms, 4×4×4 k-mesh): 14 s (bands at 108 k-points) and 18 s (bands at 90 k-points) on 16 vCPUs.", "Gaussian-process model of a hybrid's correction to the bands, 3 runs: 1 to 2 s each on 4 vCPUs (Intel Xeon), summing to 4 s.", "HSE06+SOC single point with band energies, 2 runs (10 atoms, 3×3×3 k-mesh, light settings): 38 s (bands at 20 k-points) and 40 s (bands at 27 k-points) on 16 vCPUs (AMD EPYC).", "BoltzTraP2, band interpolation and Boltzmann transport (10 atoms, 6 bands, 194 irreducible k-points): 9 s on 4 vCPUs (Intel Xeon).", "BoltzTraP2, band interpolation and search for valleys (10 atoms, 6 bands, 194 irreducible k-points): 10 s on 4 vCPUs (Intel Xeon).", "Together these used 33 vCPU-minutes."]}}